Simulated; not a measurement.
{"formula": "Hf2Ti3C4", "space_group": "C2/m", "property": "Bader charges", "method": {"name": "r²SCAN, with Bader's analysis of the density", "program": "our DFT code", "known_error": "In our tests on over 100 crystals, our DFT code's and VASP's mean charges of an element differed by 0.01 e in the median, and by about 0.3 e at most, in perchlorates, where our DFT code's match a calculation with all the electrons."}, "notes": ["Sites are numbered by element in the order of the structure's list, and are given only where an element's atoms differ by 0.05 e or more.", "A Bader charge is not an oxidation state: in a salt it's usually smaller, and in an alloy it also counts how the atoms share the space.", "Our own script averages the atoms' charges, and gives any maximum of the density on a bond between two like atoms of a non-metal or metalloid to those atoms.", "Electrons between the atoms, as in an electride, count as an atom's unless the density has a maximum there.", "The values leave out spin–orbit coupling."], "structure": {"cell": {"a": 10.311, "b": 3.152, "c": 7.702, "beta": 118.15}, "sites": [["Hf", "4i", 0.3988, 0, 0.6108], ["Ti", "2a", 0, 0, 0], ["Ti", "4i", 0.2109, 0, 0.8214], ["C", "4i", 0.2008, 0, 0.2955], ["C", "4i", 0.3953, 0, 0.096]], "relaxed_in": "r²SCAN", "starting_structure": "a calculated one from the Alexandria database"}, "values": {"mean_charges_e": {"Hf": 1.5, "Ti": 1.68, "C": -2.01}, "charges_of_unlike_sites_e": {"Ti1": 1.75, "Ti2": 1.65, "C1": -2.06, "C2": -1.97}, "mean_basin_volumes_Å3": {"Hf": 15.1, "Ti": 8.8, "C": 13.4}}, "ground_state": {"method": "r²SCAN", "program": "our DFT code", "energy_above_hull_meV_per_atom": 51, "magnetic_order": "none"}, "run_times": {"this_property": ["Our DFT code, r²SCAN single point with Bader charges (9 atoms, 800 k-points): 13 s on 16 vCPUs (AMD EPYC)."]}}